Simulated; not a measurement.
{"formula": "Y3Rh2Ga4", "space_group": "C2/m", "property": "orbital make-up of the electronic states", "method": {"name": "r²SCAN, with Löwdin's projections of the states", "program": "our DFT code", "known_error": "In our tests on 61 crystals, our DFT code and VASP agreed within 0.05 eV on a centre and 1 point on a share nine times in ten, but another choice of orbitals often changes a share by 10 to 60% of itself, and typically moves a centre by 0.1 eV, or by 0.3 for an early metal's d and 0.7 for a metal's p."}, "notes": ["Our DFT code projects the states on free atoms' orbitals, made orthogonal by Löwdin's method, and our own script averages over energy, so counts and shares are approximate.", "A shell's centre is the mean energy of the middle 80% of its filled states, over all its element's atoms, and its marks are the means around their 10% and 90% points. Its count includes its share of the bonds, so a formally empty shell has one too.", "Energies are from the Fermi level, and states are counted down to −12 eV, or −17 for Y 4d, Ga 4s and Ga 4p. A shell may have gaps between its marks, so its centre is a mean and needn't be a level. Weight in a distant band can pull a mark far out, and the centre too.", "Densities of states are of both spins, and are converged to about 5%, except beside narrow peaks and in dips. Those at the Fermi level are averaged over about 0.1 eV, so beside a steep edge they take in its tail.", "The rest of the states lies in shells that aren't named, such as most elements' outer s, or in no orbital, as between the atoms. Most metals' empty p shells aren't projected on, so their neighbours' counts and shares take in part of that weight.", "The d shell of Y is wide enough to take in part of the neighbours' states, so its weight in the filled states and at the Fermi level can be too high."], "structure": {"cell": {"a": 10.804, "b": 4.211, "c": 8.509, "beta": 112.65}, "sites": [["Y", "2a", 0, 0, 0], ["Y", "4i", 0.3148, 0, 0.36], ["Rh", "4i", 0.3985, 0, 0.7336], ["Ga", "4i", 0.0216, 0, 0.3593], ["Ga", "4i", 0.2661, 0, 0.9251]], "relaxed_in": "r²SCAN", "starting_structure": "a calculated one from the Alexandria database"}, "values": {"filled_shells": {"Y 4d": {"electrons_per_atom": 2.0, "centre_eV": -2.43, "lower_mark_eV": -6.3, "upper_mark_eV": -0.4}, "Rh 4d": {"electrons_per_atom": 8.4, "centre_eV": -2.34, "lower_mark_eV": -3.5, "upper_mark_eV": -1.1}, "Ga 4s": {"electrons_per_atom": 1.1, "centre_eV": -6.63, "lower_mark_eV": -8.6, "upper_mark_eV": -2.7}, "Ga 4p": {"electrons_per_atom": 2.2, "centre_eV": -2.57, "lower_mark_eV": -6.2, "upper_mark_eV": -0.4}}, "states_at_the_fermi_level_per_eV_per_atom": 0.58, "mean_states_per_eV_per_atom_in_ranges_from_the_fermi_level": {"−1.5 to 0 eV": 0.58, "−0.3 to 0 eV": 0.6, "0 to 0.3 eV": 0.47, "0 to 1.5 eV": 0.47}, "shares_at_the_fermi_level_percent": {"Ga 4p": 38, "Y 4d": 32, "Rh 4d": 23, "Ga 4s": 2, "the rest": 5}, "states_at_the_fermi_level_per_eV_per_atom_of_its_element": {"Y 4d": 0.56, "Rh 4d": 0.6, "Ga 4s": 0.032, "Ga 4p": 0.49}}, "ground_state": {"method": "r²SCAN", "program": "our DFT code", "energy_above_hull_meV_per_atom": 52, "magnetic_order": "none"}, "notes_on_the_results": {"notes": ["Within 1.5 eV of the Fermi level the density of states, per eV and atom and averaged over about 0.1 eV, is highest (0.63) at −1.20 eV. Within 1.5 eV of the Fermi level it is lowest (0.37) at +0.30 eV."]}, "run_times": {"this_property": ["Our DFT code, r²SCAN single point with density of states (9 atoms, 10×10×10 k-mesh, 18×18×18 k-mesh for the density of states): 1.9 min on 16 vCPUs (Intel Xeon)."]}}